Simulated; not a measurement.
{"formula": "Ba5SeS4", "space_group": "Immm", "property": "electronic permittivity and Born charges", "method": {"name": "HSE06 perturbation theory, with the ions held, on the structure from r²SCAN+rVV10", "program": "dft", "known_error": "In our tests of HSE06 on 19 crystals without moments, the electronic permittivity was typically 2% from the measured one, and at worst 35% too low."}, "notes": ["The indices and the reflectance, at normal incidence, hold well below the gap and above the vibrations, and the polarisability is by Clausius and Mossotti's relation.", "Tensors have x along a and y in the plane of a and b, and a Born tensor is that of the atom at its site's listed position, with a row for each direction of the field. An element's sites are numbered in the structure's order.", "The structure's stability wasn't tested in HSE06.", "The remaining notes are on the crystal's structure and ground state.", "The gap in r²SCAN+rVV10 is typically 20 to 30% too narrow, by our tests."], "caution": "Some of these results are doubtful; see the notes after them.", "values": {"electronic_permittivity": 4.36, "refractive_index": 2.09, "principal_refractive_indices": [2.088, 2.088, 2.088], "birefringence": 0.0, "reflectance_below_the_gap": 0.124, "electronic_polarisability_Å3_per_formula_unit": 42.0, "electronic_permittivity_tensor": [[4.36, 0, 0], [0, 4.36, 0], [0, 0, 4.36]], "born_charges_e": [{"site": "Ba1", "mean": 2.53, "tensor": [[2.51, 0, 0], [0, 2.62, 0], [0, 0, 2.47]]}, {"site": "Ba2", "mean": 2.57, "tensor": [[2.58, 0, 0], [0, 2.53, 0], [0, 0, 2.6]]}, {"site": "Ba3", "mean": 2.54, "tensor": [[2.55, 0, 0], [0, 2.52, 0], [0, 0, 2.55]]}, {"site": "Se", "mean": -2.46, "tensor": [[-2.44, 0, 0], [0, -2.5, 0], [0, 0, -2.44]]}, {"site": "S1", "mean": -2.57, "tensor": [[-2.57, 0, 0], [0, -2.58, 0], [0, 0, -2.55]]}, {"site": "S2", "mean": -2.58, "tensor": [[-2.59, 0, 0], [0, -2.53, 0], [0, 0, -2.62]]}]}, "structure": {"cell": {"a": 4.548, "b": 6.44, "c": 22.755}, "sites": [["Ba", "2a", 0, 0, 0], ["Ba", "4i", 0, 0, 0.1993], ["Ba", "4i", 0, 0, 0.3964], ["Se", "2d", 0.5, 0, 0.5], ["S", "4j", 0.5, 0, 0.1005], ["S", "4j", 0.5, 0, 0.2984]], "relaxed_in": "r²SCAN+rVV10", "starting_structure": "a calculated one from the Alexandria database"}, "ground_state": {"method": "r²SCAN+rVV10", "program": "dft", "energy_above_hull_meV_per_atom": 4, "magnetic_order": "none"}, "notes_on_the_results": {"notes": ["Those differ slightly, which adds to the error of any difference between the runs, and can by itself fail a check.", "The field's k-mesh was a little too coarse. So HSE06's response is corrected by two thirds of the change that r²SCAN shows from that mesh to a converged one, since HSE06's electronic permittivity changed by about that share in our tests. Uncorrected, the mean electronic permittivity is 4.28."]}, "run_times": {"this_property": ["HSE06 single point (10 atoms, 15 k-points): 10 s on 16 vCPUs (AMD EPYC).", "HSE06 DFPT permittivity and Born charges with their ground state (10 atoms, 15 k-points): 10 min on 16 vCPUs (AMD EPYC).", "r²SCAN DFPT permittivity and Born charges with their ground state (10 atoms, 15 k-points): 78 s on 4 vCPUs (AMD EPYC).", "r²SCAN DFPT permittivity and Born charges with their ground state (10 atoms, 48 k-points, further k-points of its own for the field's response): 20 s on 16 vCPUs (AMD EPYC).", "Together these used 2.9 vCPU-hours."]}}